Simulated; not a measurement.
{"formula": "Cd5OS4", "space_group": "I-4m2", "property": "point defect", "of": {"defect": "S on O's site"}, "method": {"name": "r²SCAN supercell at one k-point, searched from several starting structures in PBEsol, relaxed in VASP, given its energies by single points in our DFT code, corrected for its size, and set against HSE06's band edges", "program": "VASP 6.6.1 for the supercells' structures, with our DFT code for their energies, our DFT code for the band edges and the permittivity, and pydefect 0.10.1 for the correction", "known_error": "This sort of defect wasn't checked systematically, but donors' levels deeper than 0.1 eV were 0.4 eV from measured ones on average, and anion vacancies' 0.6 eV, and localised holes were up to 0.8 eV too deep; formation energies were 0.5 eV off for Schottky and Frenkel pairs, nearly all in halides, and a like calculation of neutral oxygen vacancies was 0.8 eV off. All those tests but the oxygen vacancies' had VASP's energies for the supercells, and not our DFT code's. The cells weren't relaxed again in our DFT code, which would usually change the energies only slightly."}, "notes": ["Charges from +2 to −2 were calculated, in a supercell of 90 atoms whose images lie 12.3 Å apart. There, at one mean-value k-point, away from Γ, VASP relaxed 16 defect structures with PBEsol, and then, with r²SCAN, the best at each charge that the defect held. A relaxation stops, often at its first step in the second functional, once it is predicted to gain under 4 meV more in the first or 8 meV in the second, and that gain is counted. One that runs out of steps may have up to 50 meV left. The size correction (after Kumagai and Oba) uses a static permittivity of 9.7 to 10.2 by axis.", "The remaining notes are on the crystal's structure and ground state.", "The gap of an oxide of Zn, Cd, In or tetravalent Sn in r²SCAN is often half the real one."], "caution": "Some of these results are doubtful; see the notes after them.", "structure": {"cell": {"a": 4.093, "c": 27.639}, "sites": [["Cd", "2a", 0, 0, 0], ["Cd", "4e", 0, 0, 0.2165], ["Cd", "4e", 0, 0, 0.3913], ["O", "2c", 0, 0.5, 0.25], ["S", "4f", 0, 0.5, 0.0543], ["S", "4f", 0, 0.5, 0.6627]], "relaxed_in": "r²SCAN", "starting_structure": "a calculated one, made by putting other elements into a structure from the Materials Project or the Crystallography Open Database and relaxing it with the learned potential PET-OMat"}, "values": {"host_band_gap_eV": 1.74, "stable_charges": [1, 0], "transition_levels": [{"charges": "+1/0", "above_valence_band_eV": 0.17, "below_conduction_band_eV": 1.57}], "formation_energy_with_fermi_level_at_valence_band_top_eV": {"+2": null, "+1": -0.42, "0": -0.25}, "formation_energy_with_fermi_level_in_mid_gap_eV": -0.25, "growth_for_these_energies": {"favours_the_defect": "most", "chemical_potentials_from_elements_at_0_K_eV": {"S": -1.0, "O": -1.9}, "in_equilibrium_with": ["the phases into which the crystal would decompose, in its place", "solid CdO from the Materials Project", "solid CdS from the Materials Project"]}, "unpaired_electrons": {"+1": 1, "0": 0}}, "ground_state": {"method": "r²SCAN", "program": "our DFT code", "energy_above_hull_meV_per_atom": 48, "magnetic_order": "none"}, "notes_on_the_results": {"notes": ["Its formation energy is below zero at every Fermi level, so either the crystal takes up this defect in bulk, or a competing phase that would limit it isn't listed.", "Aligned by the mean electrostatic potential, HSE06's valence-band top lies 0.40 eV below r²SCAN's, and its conduction-band bottom 0.18 eV above r²SCAN's, whose gap is 1.16 eV with the supercell's settings. Unless it is said below, a deep level stays put while those edges move, so its depth changes by that edge's shift.", "The formation energies and levels are from single points in our DFT code with r²SCAN, at the same k-point, on the structures that VASP relaxed: the perfect cell's and the defect's at charges of +2 and 0, and also as the trapped hole distorts it. The elements' energies are our DFT code's too, as the chemical potentials are. The structures, the spins, the orbitals that decide which states count and the relaxation that follows a capture are VASP's. So are r²SCAN's own gap and band edges above.", "At the level (+1/0) the hole is localised on a single S (one with 4 Cd neighbours), though it is at the point of spreading. Its energy is taken from the orbital that it empties, in the distorted cell with that orbital filled, since r²SCAN would spread it out, and moves with the valence-band top from r²SCAN to HSE06. In our tests holes that spread this far over their neighbours came out 0.2 to 0.3 eV too deep in a cell of the usual size.", "At a charge of 0, it has 4 Cd at 2.54 Å, where O had 4 Cd at 2.25 Å. At a charge of +1 the defect has the localised hole. 36% of its orbital is on one S. The S's 4 bonds to Cd, of 2.54 Å, lengthen by between 0.05 and 0.08 Å.", "These energies put the crystal 48 meV per atom above its competing phases of other formulas, so it is taken as level with them, which narrows the chemical potentials' range or fixes them.", "The following capture's numbers are only for information, and aren't settled, since the carrier is loosely trapped, and in GaN such a one's emission came out 0.8 eV too low. At a charge of +1 the defect can capture an electron from the conduction-band bottom, which frees 1.57 eV. The atoms then move, by 2.6 amu^½ Å in mass-weighted distance, and give 0.24 eV to phonons, so the emission peaks at 1.33 eV. Of that relaxation, 0.10 eV is the correction for the cell's size, mostly for the ions' polarisation beyond it. The motion and its forces are only those within the cell. By the forces that set off that motion, the phonons' mean energy is 26 meV, and so the Huang–Rhys factor is 9.3. That makes the band 0.19 eV wide at half its height in the cold, and 0.28 eV at 300 K. The two states' parabolas cross 1.8 eV up, which is the classical barrier to capture without light. Any error in HSE06's gap passes into these energies.", "O₂ is taken as no richer than at 1000 K and 1 bar, and all else is at 0 K. With the Fermi level near enough to the valence-band top its energy is below zero, so it would form until it had pushed the Fermi level back. The supercell's shape and volume were held, and the strain around this S reaches its images, so the formation energies may be too high or too low.", "At a charge of +1 the hole is no deeper than so loose a carrier can come out too deep, so it may not be localised at all. An electron that might trap itself beside it wasn't sought. Only the nearest neighbours are listed, so longer bonds may be left out.", "With two or more holes, this defect may have a lower structure than the search found, since the atoms around it can then bond or move in more ways than were tried. So the values that this is likeliest to change aren't given, and the others are for the structures that were found."]}, "run_times": {"this_property": ["Our DFT code, r²SCAN single point (10 atoms, 49 k-points): 9 s on 4 vCPUs (AMD EPYC).", "Our DFT code, HSE06 single point with band energies (10 atoms, 81 k-points, bands at 1 k-point): 65 s on 16 vCPUs (AMD EPYC).", "Our DFT code, r²SCAN single point with band energies (10 atoms, 147 k-points, bands at 4 k-points): 14 s on 4 vCPUs (AMD EPYC).", "Our DFT code, r²SCAN DFPT Γ-point phonons, permittivity and Born charges with their ground state (10 atoms, 128 k-points, further k-points of its own for the field's response): 92 s on 16 vCPUs (AMD EPYC).", "pydefect, finite-size charge corrections, 16 runs: 2 to 4 s each on 4 vCPUs, summing to 49 s.", "Our DFT code, r²SCAN single point, 4 runs (90 atoms, 1 k-point): from 49 s to 2.6 min on 4 vCPUs (Intel Xeon), summing to 5.2 min.", "Our DFT code, r²SCAN single point with band energies (10 atoms, 147 k-points, bands at 19 k-points): 12 s on 4 vCPUs (Intel Xeon).", "Its runs, timed or not, include those on the perfect crystal, and any on an element, but not those behind its hull of competing phases."]}}